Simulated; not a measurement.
{"formula": "CaSe2O5", "space_group": "C2/c", "property": "relaxed structure and formation energy", "method": {"name": "r²SCAN", "program": "dft", "known_error": "On oxides and halides in our tests, it missed measured formation enthalpies by 0.07 eV per atom and volumes by 1% on average. Its competing phases and elements may have used any of our builds. Put on one zero, their energies agreed within 0.13 meV per atom in nine of ten, but about one magnetic run in fifty ended in another state."}, "notes": ["A learned potential took the relaxation's first steps, and DFT finished it. No distortion of lower symmetry was looked for, except any that an order of spins or orbitals brings, so the crystal may be unstable against one.", "The hull is built from a list of measured and predicted phases of these elements, in the same method. Most of those were relaxed by a learned potential and then loosely by DFT, which in a few left the potential's cell as it was.", "A label such as O1 counts that element's sites, in the structure's order.", "The formation energy is relative to fcc Ca, trigonal Se and O₂ molecules.", "The gap in r²SCAN is typically 20 to 30% too narrow, by our tests."], "structure": {"cell": {"a": 8.185, "b": 11.623, "c": 6.174, "beta": 119.59}, "sites": [["Ca", "4e", 0, 0.0857, 0.25], ["Se", "8f", 0.1419, 0.3595, 0.1197], ["O", "4e", 0, 0.4172, 0.25], ["O", "8f", 0.1644, 0.0657, 0.6886], ["O", "8f", 0.1906, 0.2258, 0.2251]], "relaxed_in": "r²SCAN", "before_relaxation": {"source": "a calculated one from the Open Quantum Materials Database", "space_group": "C2/c", "cell": {"a": 8.049, "b": 11.539, "c": 5.882, "beta": 119.73}, "sites": [["Ca", "4e", 0, 0.0911, 0.25], ["Se", "8f", 0.1397, 0.3584, 0.099], ["O", "4e", 0, 0.4148, 0.25], ["O", "8f", 0.1635, 0.0629, 0.7024], ["O", "8f", 0.2013, 0.2228, 0.2189]]}}, "values": {"formation_energy_eV_per_atom": -1.557, "energy_above_hull_meV_per_atom": 14, "cohesive_energy_eV_per_atom": 4.22, "band_gap_eV": 3.94, "gap_is_direct": false, "least_direct_gap_eV": 4.04, "density_g_per_cm3": 3.62, "volume_Å3_per_atom": 15.96, "magnetic_order": "none", "dimensions_of_bonding": 3, "is_polar": false, "nearest_neighbours_Å": {"Se–O": 1.66, "Ca–O": 2.31}, "neighbours": {"Ca": "6 O (2 at 2.31, 2 at 2.36 and 2 at 2.37 Å) [CaO₆ octahedron, angles 78 to 97°]", "Se": "3 O (1 at 1.66, 1 at 1.68 and 1 at 1.84 Å) [SeO₃ trigonal pyramid]", "O1": "2 Se at 1.84 Å (137° apart)", "O2": "1 Se at 1.68 Å and 2 Ca at 2.36 and 2.37 Å", "O3": "1 Se at 1.66 Å and 1 Ca at 2.31 Å"}, "shortest_distances_of_other_pairs_Å": {"Ca–Ca": 3.67}, "lowest_mixture_of_other_formulas": [{"formula": "Ca2(Se2O5)(SeO3)", "space_group": "P-1", "share_of_atoms": 0.812, "formation_energy_eV_per_atom": -1.759, "structure_is_from": "the Materials Project"}, {"formula": "SeO2", "space_group": "P4_2/mbc", "share_of_atoms": 0.188, "formation_energy_eV_per_atom": -0.705, "structure_is_from": "the Materials Project"}], "energy_above_that_mixture_meV_per_atom": 4}, "measured": ["Measured on CaSe2O5 (Pbca): volume 14.98 Å³/atom (diffraction)."], "notes_on_the_results": {"notes": ["Through its 6 O, Ca shares edges with 2 Ca, and corners with 6 Se. Through its 3 O, Se shares corners with 3 Ca and 1 Se (Se–O–Se 137°).", "The crystal lies 14 meV per atom above another structure of this formula, a measured one (COD 2106897) in space group Pbca. That structure has a formation energy of −1.571 eV per atom and 15.1 Å³ per atom, and is listed with 64 atoms in its primitive cell. On its own mesh of k-points, that structure's gap is 3.9 eV in r²SCAN.", "No moments survive from a start with parallel spins.", "The band gap is indirect, from a point near k = (0.58, 0, 0.17) to a point near k = (0.65, 0, −0.2). The least direct gap lies at the zone-boundary point k = (0, 1, 0). Here k is in the reciprocal axes of the conventional cell."]}, "run_times": {"relaxation_and_ground_state": ["The learned potential PET-MAD, first guess at the structure, which DFT may not use (16 atoms): 12 s on 4 vCPUs (AMD EPYC).", "r²SCAN single point (16 atoms, 45 k-points, spin-polarised): 17 s on 4 vCPUs (AMD EPYC).", "r²SCAN single point (16 atoms, 160 k-points): 6 s on 16 vCPUs (AMD EPYC).", "r²SCAN relaxation (16 atoms, 45 k-points, 8 steps): 10 s on 16 vCPUs (AMD EPYC).", "r²SCAN single point with band energies, 2 runs (16 atoms, 45 k-points): 9 s (bands at 44 k-points) and 14 s (bands at 94 k-points) on 16 vCPUs (AMD EPYC).", "r²SCAN single point with band energies (16 atoms, 45 k-points, bands at 11 k-points): 13 s on 4 vCPUs (AMD EPYC).", "Together these used 13 vCPU-minutes."]}}